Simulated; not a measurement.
{"series": "Light impurities in IrAl, between the sites", "what_changes": "the guest", "about": "These values are gathered from the members' own records, and the series may have further members that aren't given here. A pair of members is compared in the methods that have both. The methods disagree on it if two put it in opposite orders, each by more than any stated margin, and it's otherwise too close to tell if one is within that margin. Signs are counted likewise. A percentage is null where the mean size is within the margin. Agreement between methods doesn't show that they're right.", "quantities": [{"quantity": "the static solution energy from the guest's element, in eV", "methods_and_checks": ["Calculated in VASP, in an ideal crystal, at r²SCAN's structures, which began from learned potentials' searches. The other methods are single points. We found no sound measurement for this sort of guest and host, so these values are unchecked."], "members": [{"member": "H", "note": "The guest's element is taken as H₂ gas. Its own record lists a doubt.", "r²SCAN": 1.71, "r²SCAN+rVV10": 1.69, "PBEsol": 1.4, "RPBE": 1.62}, {"member": "He", "note": "The guest's element is taken as He gas. Its own record lists a doubt.", "r²SCAN": 5.91, "r²SCAN+rVV10": 5.93, "PBEsol": 5.67, "RPBE": 5.74}, {"member": "N", "note": "The guest's element is taken as N₂ gas. Its own record lists a doubt.", "r²SCAN": 3.35, "r²SCAN+rVV10": 3.26, "PBEsol": 2.94, "RPBE": 3.34}, {"member": "O", "note": "The guest's element is taken as O₂ gas. Its own record lists a doubt.", "r²SCAN+rVV10": 0.99, "PBEsol": 0.84, "RPBE": 1.17}, {"member": "F", "note": "The guest's element is taken as F₂ gas. Its own record lists a doubt.", "r²SCAN": 1.97, "r²SCAN+rVV10": 1.92, "PBEsol": 1.98, "RPBE": 2.08}, {"member": "P", "note": "The guest's element is taken as P₂ gas, which is not its standard state. Its own record lists a doubt.", "r²SCAN": 6.02, "r²SCAN+rVV10": 5.91, "PBEsol": 5.26, "RPBE": 5.35}, {"member": "S", "note": "The guest's element is taken as S₂ gas, which is not its standard state. Its own record lists a doubt.", "r²SCAN": 6.29, "r²SCAN+rVV10": 6.17, "PBEsol": 5.48, "RPBE": 5.68}, {"member": "Cl", "note": "The guest's element is taken as Cl₂ gas. Its own record lists a doubt.", "r²SCAN": 8.53, "r²SCAN+rVV10": 8.42, "PBEsol": 7.79, "RPBE": 7.96}, {"member": "Ar", "note": "The guest's element is taken as Ar gas. Its own record lists a doubt.", "r²SCAN": 15.08, "r²SCAN+rVV10": 14.98, "PBEsol": 14.02, "RPBE": 14.31}, {"member": "Br", "note": "The guest's element is taken as Br₂ gas, which is not its standard state. Its own record lists a doubt.", "r²SCAN": 11.12, "r²SCAN+rVV10": 11.01, "PBEsol": 10.11, "RPBE": 10.19}, {"member": "I", "note": "The guest's element is taken as I₂ gas, which is not its standard state. Its own record lists a doubt.", "r²SCAN": 14.37, "r²SCAN+rVV10": 14.26, "PBEsol": 13.08, "RPBE": 12.97}]}, {"quantity": "the static migration barrier in the easiest direction, in eV", "methods_and_checks": [{"for": ["H"], "about": "Calculated in VASP, in an ideal crystal, at r²SCAN's structures, which began from learned potentials' searches. The other methods are single points. A check against measurements of hydrogen in compounds had too few cases for a verdict."}, {"for": ["He", "F", "P", "S", "Cl", "Ar", "Br", "I"], "about": "Calculated in VASP, in an ideal crystal, at r²SCAN's structures, which began from learned potentials' searches. The other methods are single points. We found no sound measurement for this sort of guest and host, so these values are unchecked."}, {"for": ["N", "O"], "about": "Calculated in VASP, in an ideal crystal, at r²SCAN's structures, which began from learned potentials' searches. The other methods are single points. A check against measurements of B, C, N or O in compounds had too few cases for a verdict."}], "members": [{"member": "H", "note": "With vacancies in equilibrium, r²SCAN has at most about 10^-2 of the guests as interstitials at 400 °C. Its own record lists a doubt.", "r²SCAN": 0.62, "r²SCAN+rVV10": 0.62, "PBEsol": 0.61, "RPBE": 0.6}, {"member": "He", "note": "With vacancies in equilibrium, r²SCAN has at most about 10^-27 of the guests as interstitials at 400 °C. Its own record lists a doubt.", "r²SCAN": 0.94, "r²SCAN+rVV10": 0.94, "PBEsol": 0.88, "RPBE": 0.86}, {"member": "N", "note": "With vacancies in equilibrium, r²SCAN has at most about 10^-13 of the guests as interstitials at 400 °C. Its own record lists a doubt.", "r²SCAN": 0.55, "r²SCAN+rVV10": 0.56, "PBEsol": 0.57, "RPBE": 0.49}, {"member": "O", "note": "With vacancies in equilibrium, r²SCAN has at most about 10^-16 of the guests as interstitials at 400 °C. Its own record lists a doubt.", "r²SCAN": 0.23, "r²SCAN+rVV10": 0.24, "PBEsol": 0.29, "RPBE": 0.2}, {"member": "F", "note": "With vacancies in equilibrium, r²SCAN has at most about 10^-22 of the guests as interstitials at 400 °C. Its own record lists a doubt.", "r²SCAN": 0.47, "r²SCAN+rVV10": 0.47, "PBEsol": 0.35, "RPBE": 0.37}, {"member": "P", "note": "With vacancies in equilibrium, r²SCAN has at most about 10^-24 of the guests as interstitials at 400 °C. Its own record lists a doubt.", "r²SCAN": 0.63, "r²SCAN+rVV10": 0.63, "PBEsol": 0.64, "RPBE": 0.6}, {"member": "S", "note": "With vacancies in equilibrium, r²SCAN has at most about 10^-23 of the guests as interstitials at 400 °C. Its own record lists a doubt.", "r²SCAN": 0.76, "r²SCAN+rVV10": 0.78, "PBEsol": 0.75, "RPBE": 0.67}, {"member": "Cl", "note": "With vacancies in equilibrium, r²SCAN has at most about 10^-30 of the guests as interstitials at 400 °C. Its own record lists a doubt.", "r²SCAN": 0.63, "r²SCAN+rVV10": 0.64, "PBEsol": 0.6, "RPBE": 0.53}, {"member": "Ar", "note": "With vacancies in equilibrium, r²SCAN has at most about 10^-47 of the guests as interstitials at 400 °C. Its own record lists a doubt.", "r²SCAN": 0.45, "r²SCAN+rVV10": 0.46, "PBEsol": 0.4, "RPBE": 0.31}, {"member": "Br", "note": "With vacancies in equilibrium, r²SCAN has at most about 10^-36 of the guests as interstitials at 400 °C. Its own record lists a doubt.", "r²SCAN": 1.05, "r²SCAN+rVV10": 1.06, "PBEsol": 1.04, "RPBE": 0.94}, {"member": "I", "note": "With vacancies in equilibrium, r²SCAN has at most about 10^-42 of the guests as interstitials at 400 °C. Its own record lists a doubt.", "r²SCAN": 1.25, "r²SCAN+rVV10": 1.26, "PBEsol": 1.19, "RPBE": 1.12}], "agreement": {"margin": 0.03, "all methods": {"on_each_member's_sign": {"agree": 11, "disagree": 0}, "on_each_pair's_order": {"agree": 50, "disagree": 1, "too_close_to_tell": 4}}, "r²SCAN+rVV10 against r²SCAN": {"on_each_member's_sign": {"agree": 11, "disagree": 0}, "on_each_pair's_order": {"agree": 51, "disagree": 0, "too_close_to_tell": 4}, "mean_difference": 0.00727, "mean_absolute_difference_as_percent_of_the_mean_size": 1.1, "mean_absolute_difference_in_changes_between_members_as_percent_of_their_mean_size": 2.0}, "PBEsol against r²SCAN": {"on_each_member's_sign": {"agree": 11, "disagree": 0}, "on_each_pair's_order": {"agree": 50, "disagree": 0, "too_close_to_tell": 5}, "mean_difference": -0.0236, "mean_absolute_difference_as_percent_of_the_mean_size": 5.8, "mean_absolute_difference_in_changes_between_members_as_percent_of_their_mean_size": 16.4}, "RPBE against r²SCAN": {"on_each_member's_sign": {"agree": 11, "disagree": 0}, "on_each_pair's_order": {"agree": 51, "disagree": 0, "too_close_to_tell": 4}, "mean_difference": -0.0809, "mean_absolute_difference_as_percent_of_the_mean_size": 11.7, "mean_absolute_difference_in_changes_between_members_as_percent_of_their_mean_size": 14.3}}}, {"quantity": "log₁₀ of a lone interstitial's diffusivity in m²/s, in the fastest direction at 400 °C, by transition-state theory with the guest's own vibrations", "methods_and_checks": [{"for": ["H"], "about": "Calculated in VASP, in an ideal crystal, at r²SCAN's structures, which began from learned potentials' searches. The other methods are single points. A check against measurements of hydrogen in compounds had too few cases for a verdict."}, {"for": ["He", "F", "P", "S", "Cl", "Ar", "Br", "I"], "about": "Calculated in VASP, in an ideal crystal, at r²SCAN's structures, which began from learned potentials' searches. The other methods are single points. We found no sound measurement for this sort of guest and host, so these values are unchecked."}, {"for": ["N", "O"], "about": "Calculated in VASP, in an ideal crystal, at r²SCAN's structures, which began from learned potentials' searches. The other methods are single points. A check against measurements of B, C, N or O in compounds had too few cases for a verdict."}], "members": [{"member": "H", "note": "With vacancies in equilibrium, r²SCAN has at most about 10^-2 of the guests as interstitials at 400 °C. Its own record lists a doubt.", "r²SCAN": -11.0, "r²SCAN+rVV10": -11.0, "PBEsol": -10.9, "RPBE": -10.8}, {"member": "He", "note": "With vacancies in equilibrium, r²SCAN has at most about 10^-27 of the guests as interstitials at 400 °C. Its own record lists a doubt.", "r²SCAN": -12.9, "r²SCAN+rVV10": -12.9, "PBEsol": -12.4, "RPBE": -12.3}, {"member": "N", "note": "With vacancies in equilibrium, r²SCAN has at most about 10^-13 of the guests as interstitials at 400 °C. Its own record lists a doubt.", "r²SCAN": -10.9, "r²SCAN+rVV10": -11.0, "PBEsol": -11.1, "RPBE": -10.4}, {"member": "O", "note": "With vacancies in equilibrium, r²SCAN has at most about 10^-16 of the guests as interstitials at 400 °C. Its own record lists a doubt.", "r²SCAN": -8.7, "r²SCAN+rVV10": -8.7, "PBEsol": -8.9, "RPBE": -8.4}, {"member": "F", "note": "With vacancies in equilibrium, r²SCAN has at most about 10^-22 of the guests as interstitials at 400 °C. Its own record lists a doubt.", "r²SCAN": -10.5, "r²SCAN+rVV10": -10.5, "PBEsol": -9.6, "RPBE": -9.8}, {"member": "P", "note": "With vacancies in equilibrium, r²SCAN has at most about 10^-24 of the guests as interstitials at 400 °C. Its own record lists a doubt.", "r²SCAN": -11.6, "r²SCAN+rVV10": -11.6, "PBEsol": -11.7, "RPBE": -11.4}, {"member": "S", "note": "With vacancies in equilibrium, r²SCAN has at most about 10^-23 of the guests as interstitials at 400 °C. Its own record lists a doubt.", "r²SCAN": -12.8, "r²SCAN+rVV10": -12.8, "PBEsol": -12.7, "RPBE": -12.1}, {"member": "Cl", "note": "With vacancies in equilibrium, r²SCAN has at most about 10^-30 of the guests as interstitials at 400 °C. Its own record lists a doubt.", "r²SCAN": -11.5, "r²SCAN+rVV10": -11.6, "PBEsol": -11.3, "RPBE": -10.8}, {"member": "Ar", "note": "With vacancies in equilibrium, r²SCAN has at most about 10^-47 of the guests as interstitials at 400 °C. Its own record lists a doubt.", "r²SCAN": -10.3, "r²SCAN+rVV10": -10.4, "PBEsol": -9.9, "RPBE": -9.3}, {"member": "Br", "note": "With vacancies in equilibrium, r²SCAN has at most about 10^-36 of the guests as interstitials at 400 °C. Its own record lists a doubt.", "r²SCAN": -15.3, "r²SCAN+rVV10": -15.4, "PBEsol": -15.1, "RPBE": -14.4}, {"member": "I", "note": "With vacancies in equilibrium, r²SCAN has at most about 10^-42 of the guests as interstitials at 400 °C. Its own record lists a doubt.", "r²SCAN": -16.3, "r²SCAN+rVV10": -16.3, "PBEsol": -15.7, "RPBE": -15.3}], "agreement": {"margin": 0.3, "all methods": {"on_each_member's_sign": {"agree": 11, "disagree": 0}, "on_each_pair's_order": {"agree": 49, "disagree": 0, "too_close_to_tell": 6}}, "r²SCAN+rVV10 against r²SCAN": {"on_each_member's_sign": {"agree": 11, "disagree": 0}, "on_each_pair's_order": {"agree": 51, "disagree": 0, "too_close_to_tell": 4}, "mean_difference": -0.0364, "mean_absolute_difference_as_percent_of_the_mean_size": 0.3, "mean_absolute_difference_in_changes_between_members_as_percent_of_their_mean_size": 2.0}, "PBEsol against r²SCAN": {"on_each_member's_sign": {"agree": 11, "disagree": 0}, "on_each_pair's_order": {"agree": 50, "disagree": 0, "too_close_to_tell": 5}, "mean_difference": 0.227, "mean_absolute_difference_as_percent_of_the_mean_size": 2.7, "mean_absolute_difference_in_changes_between_members_as_percent_of_their_mean_size": 16.1}, "RPBE against r²SCAN": {"on_each_member's_sign": {"agree": 11, "disagree": 0}, "on_each_pair's_order": {"agree": 50, "disagree": 0, "too_close_to_tell": 5}, "mean_difference": 0.618, "mean_absolute_difference_as_percent_of_the_mean_size": 5.2, "mean_absolute_difference_in_changes_between_members_as_percent_of_their_mean_size": 13.6}}}]}